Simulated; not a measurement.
{"material": "amorphous Y₀.₇Ga₀.₃O₀.₉₁N₀.₃₉ on 4H-SiC", "family": "amorphous insulators on GaN and silicon carbide", "design": {"channel": "4H-SiC", "host": "Y", "guest": "Ga", "share": 0.3, "nitrogen": 0.3}, "what": "one cell of amorphous Y₀.₇Ga₀.₃O₀.₉₁N₀.₃₉", "formula": "Ga14Y32N18O42", "method": "Quenched from the melt with the learned potential PET-MAD, which also gave the vibrations, and relaxed with its cell in r²SCAN (our DFT code). The gap with vibrations is from one snapshot, so its difference from the gap at rest is noisy. A gap is at Γ. It passes over one filled level for every 20 anions, and up to as many empty ones that are spread over fewer than ten atoms. The optical permittivity is from r²SCAN in VASP.", "check_against_measurements": {"summary": "Barriers for holes were compared with 18 photoemission values from three groups, mostly of simple oxides on GaN. A change of insulator within one group's values was 0.63 eV off, against 1.03 eV for predicting no change, but among the metal oxides alone it was hardly better than predicting no change. Barriers for electrons failed the same check (1.6 eV off, no better than no change), and oxynitrides, the interface's own dipole and the other properties are unchecked.", "properties": {"barrier for holes": {"bar": "missed, with an error in a change of 0.63 eV, where 0.5 was allowed and predicting no change gives 1.03", "least_change_taken_as_resolved": "0.65 eV"}}, "failed": {"barrier for electrons": "an error in a change of 1.63 eV, against a bar of 0.50 and 1.60 for predicting no change"}}, "known_limit": "Against 12 measured cases on GaN and SiC, ten of this method's conduction edges were within about 0.8 eV, as often high as low. MgO's was about 3 eV too low, and that of an oxide of Al and Ti 1.5 eV too high. So a change in the barrier for electrons between insulators was no better than predicting none.", "caveats": ["By our own rule, a cell is partly crystallised if its cations' strongest Bragg peak is over half a perfect crystal's. Glassy ones have 0.15 to 0.4 of it, and some lie between.", "The hybrid's gaps of these glasses can miss those of real films by about 2 eV either way. Silica's is 9.9 eV against a measured 8.9 (Afanas'ev and Stesmans, 2000), and MgO's barriers on GaN are 2.3 eV for holes and 0.1 for electrons, against a measured 1.2 and 2.8 (Supardan and colleagues, 2019)."], "quench_ps": 13.8, "partly_crystallised": false, "density_g_cm3": 4.971, "optical_permittivity_zz": 4.282, "gap_ev": {"r2scan": 2.613, "hse06": 3.402, "dielectric_dependent_pbe0": 3.992, "dielectric_dependent_pbe0_with_vibrations": 3.927}, "cations": {"Ga": {"anions_around": 4.0, "median_bond_angstrom": 1.916}, "Y": {"anions_around": 6.062, "median_bond_angstrom": 2.316}}, "largest_force_left_ev_angstrom": 0.049, "structure_from_learned_potential": {"lattice_angstrom": [[11.699, 0.0, 0.0], [0.0, 11.699, 0.0], [0.0, 0.0, 11.699]], "sites_fractional": [["Ga", 0.41, 0.356, 0.0776], ["O", 0.1252, 0.5736, 0.3544], ["O", 0.2569, 0.9934, 0.7267], ["Ga", 0.0468, 0.04, 0.5205], ["Y", 0.6438, 0.0432, 0.3308], ["O", 0.7081, 0.4347, 0.5865], ["N", 0.4162, 0.2066, 0.6469], ["Y", 0.9613, 0.392, 0.9838], ["O", 0.5218, 0.2481, 0.1226], ["O", 0.6517, 0.4413, 0.221], ["O", 0.0563, 0.4717, 0.5553], ["O", 0.1192, 0.9615, 0.9498], ["O", 0.5775, 0.5296, 0.7747], ["N", 0.5881, 0.966, 0.153], ["Y", 0.0819, 0.2847, 0.5148], ["Ga", 0.9594, 0.3799, 0.2453], ["Y", 0.7743, 0.2765, 0.5307], ["O", 0.7981, 0.4963, 0.9791], ["Ga", 0.2533, 0.1337, 0.6541], ["Y", 0.8741, 0.8046, 0.2722], ["O", 0.9208, 0.6804, 0.429], ["Ga", 0.3612, 0.7695, 0.3429], ["Y", 0.5721, 0.8884, 0.9704], ["Y", 0.7247, 0.5491, 0.3719], ["Y", 0.3528, 0.0162, 0.4338], ["O", 0.5168, 0.0051, 0.5231], ["O", 0.2256, 0.1075, 0.1323], ["Y", 0.1345, 0.6225, 0.1682], ["N", 0.1316, 0.698, 0.735], ["O", 0.3081, 0.5489, 0.8269], ["N", 0.6575, 0.294, 0.9004], ["O", 0.4738, 0.7067, 0.645], ["Y", 0.3086, 0.9304, 0.8953], ["Ga", 0.1011, 0.1121, 0.0237], ["N", 0.5055, 0.8333, 0.3586], ["Y", 0.4713, 0.613, 0.8897], ["O", 0.9148, 0.8662, 0.7743], ["N", 0.6211, 0.2116, 0.4452], ["N", 0.0164, 0.885, 0.5431], ["Y", 0.1153, 0.7676, 0.426], ["Ga", 0.7622, 0.2056, 0.8224], ["O", 0.481, 0.4876, 0.0281], ["Ga", 0.5763, 0.8169, 0.2137], ["Y", 0.4341, 0.0767, 0.1223], ["Y", 0.5341, 0.3098, 0.3127], ["Y", 0.2223, 0.3607, 0.8565], ["O", 0.3664, 0.2873, 0.9422], ["Y", 0.8492, 0.7439, 0.6053], ["N", 0.5303, 0.7209, 0.0793], ["O", 0.8166, 0.9719, 0.3169], ["Y", 0.7422, 0.4525, 0.7922], ["Y", 0.5039, 0.5625, 0.194], ["Ga", 0.3277, 0.3351, 0.5956], ["O", 0.9301, 0.1517, 0.4795], ["Y", 0.7576, 0.669, 0.044], ["O", 0.2576, 0.3382, 0.4447], ["N", 0.8789, 0.4284, 0.375], ["O", 0.2875, 0.6991, 0.4732], ["O", 0.433, 0.8, 0.8721], ["O", 0.2477, 0.8906, 0.3381], ["N", 0.864, 0.0889, 0.8667], ["O", 0.8523, 0.6002, 0.7234], ["N", 0.3512, 0.3912, 0.225], ["N", 0.1952, 0.2897, 0.6832], ["N", 0.3282, 0.6583, 0.2313], ["O", 0.7134, 0.6964, 0.238], ["N", 0.6939, 0.157, 0.6787], ["O", 0.7211, 0.183, 0.2357], ["O", 0.7354, 0.8853, 0.6029], ["Y", 0.3033, 0.6482, 0.6539], ["N", 0.2141, 0.7224, 0.0158], ["Y", 0.8995, 0.9182, 0.9541], ["Y", 0.5021, 0.2075, 0.8371], ["Y", 0.0109, 0.5216, 0.7243], ["O", 0.8907, 0.29, 0.1296], ["Y", 0.1608, 0.9147, 0.1508], ["Y", 0.0883, 0.8891, 0.725], ["O", 0.4079, 0.1365, 0.3066], ["O", 0.0287, 0.4762, 0.1419], ["O", 0.9985, 0.0318, 0.1266], ["O", 0.0567, 0.264, 0.3038], ["O", 0.4604, 0.0458, 0.9274], ["O", 0.0638, 0.7838, 0.2482], ["O", 0.0929, 0.5017, 0.8974], ["Ga", 0.9885, 0.1924, 0.8104], ["Y", 0.5572, 0.5408, 0.5892], ["O", 0.3428, 0.9058, 0.0906], ["N", 0.0876, 0.239, 0.9336], ["Y", 0.8375, 0.0172, 0.6794], ["N", 0.1922, 0.1085, 0.4947], ["Ga", 0.3597, 0.7433, 0.0887], ["O", 0.7338, 0.8191, 0.9365], ["Y", 0.2413, 0.2405, 0.2787], ["Ga", 0.1808, 0.6438, 0.8814], ["Y", 0.7017, 0.3135, 0.0891], ["Ga", 0.9889, 0.5325, 0.4271], ["N", 0.904, 0.3339, 0.7769], ["O", 0.0254, 0.089, 0.6859], ["O", 0.8993, 0.7719, 0.0902], ["O", 0.3679, 0.4868, 0.5809], ["Ga", 0.5591, 0.1509, 0.5811], ["Y", 0.3096, 0.512, 0.3866], ["O", 0.5177, 0.5054, 0.3898], ["Y", 0.5736, 0.8238, 0.5444], ["Y", 0.9014, 0.1339, 0.2573], ["O", 0.6851, 0.6688, 0.514]]}, "structure_after_r2scan": {"lattice_angstrom": [[11.882, -0.331, -0.12], [-0.331, 11.497, 0.025], [-0.12, 0.025, 11.614]], "sites_fractional": [["Ga", 0.4344, 0.3642, 0.0724], ["O", 0.126, 0.5898, 0.3691], ["O", 0.244, 0.9961, 0.7333], ["Ga", 0.0458, 0.0357, 0.5236], ["Y", 0.6544, 0.031, 0.3181], ["O", 0.6604, 0.4047, 0.4869], ["N", 0.4141, 0.2103, 0.6398], ["Y", 0.969, 0.3847, 0.9871], ["O", 0.5326, 0.2539, 0.1372], ["O", 0.6453, 0.448, 0.2319], ["O", 0.05, 0.4645, 0.5569], ["O", 0.1109, 0.9547, 0.9409], ["O", 0.574, 0.4806, 0.7686], ["N", 0.5923, 0.9778, 0.139], ["Y", 0.0873, 0.2818, 0.5067], ["Ga", 0.9641, 0.3751, 0.2463], ["Y", 0.759, 0.2557, 0.4775], ["O", 0.8015, 0.4898, 0.9979], ["Ga", 0.2501, 0.1366, 0.6582], ["Y", 0.8805, 0.7994, 0.2733], ["O", 0.9046, 0.6695, 0.4275], ["Ga", 0.3717, 0.7927, 0.3432], ["Y", 0.5678, 0.8962, 0.9603], ["Y", 0.7308, 0.5468, 0.3762], ["Y", 0.3637, 0.0468, 0.4451], ["O", 0.4796, 0.9783, 0.5813], ["O", 0.2273, 0.1115, 0.1179], ["Y", 0.1384, 0.6281, 0.1761], ["N", 0.1396, 0.701, 0.7383], ["O", 0.3155, 0.5546, 0.8386], ["N", 0.6662, 0.2784, 0.9159], ["O", 0.4985, 0.6882, 0.6744], ["Y", 0.3046, 0.9272, 0.8937], ["Ga", 0.0996, 0.1059, 0.0146], ["N", 0.5214, 0.853, 0.355], ["Y", 0.489, 0.6114, 0.8742], ["O", 0.9023, 0.8573, 0.7673], ["N", 0.5837, 0.1622, 0.4369], ["N", 0.0148, 0.8766, 0.5418], ["Y", 0.1336, 0.7824, 0.4315], ["Ga", 0.7593, 0.197, 0.8246], ["O", 0.5227, 0.4933, 0.023], ["Ga", 0.5781, 0.824, 0.2046], ["Y", 0.4332, 0.0848, 0.1187], ["Y", 0.5232, 0.3165, 0.332], ["Y", 0.2276, 0.3632, 0.8595], ["O", 0.3763, 0.294, 0.94], ["Y", 0.8418, 0.7416, 0.6025], ["N", 0.5197, 0.7299, 0.0754], ["O", 0.8228, 0.964, 0.3049], ["Y", 0.7443, 0.4452, 0.8204], ["Y", 0.4998, 0.568, 0.2003], ["Ga", 0.3274, 0.341, 0.5934], ["O", 0.93, 0.1428, 0.4749], ["Y", 0.7421, 0.6627, 0.0525], ["O", 0.2626, 0.3445, 0.4361], ["N", 0.8819, 0.4233, 0.3682], ["O", 0.3096, 0.7232, 0.4856], ["O", 0.4207, 0.7962, 0.864], ["O", 0.2616, 0.9081, 0.3415], ["N", 0.859, 0.0813, 0.8633], ["O", 0.8459, 0.584, 0.7144], ["N", 0.36, 0.4079, 0.2066], ["N", 0.1988, 0.2943, 0.6835], ["N", 0.3283, 0.6724, 0.2388], ["O", 0.705, 0.7038, 0.2374], ["N", 0.696, 0.1613, 0.6708], ["O", 0.7501, 0.1988, 0.2843], ["O", 0.7343, 0.8887, 0.5828], ["Y", 0.3165, 0.6683, 0.6681], ["N", 0.2101, 0.7272, 0.0205], ["Y", 0.8907, 0.9081, 0.9495], ["Y", 0.5032, 0.2215, 0.8336], ["Y", 0.0057, 0.5143, 0.7239], ["O", 0.8934, 0.2803, 0.1291], ["Y", 0.1652, 0.9176, 0.1486], ["Y", 0.0797, 0.8867, 0.7326], ["O", 0.3865, 0.1575, 0.2954], ["O", 0.0487, 0.466, 0.1462], ["O", 0.0038, 0.0256, 0.1239], ["O", 0.0613, 0.2618, 0.3048], ["O", 0.4558, 0.0529, 0.9216], ["O", 0.068, 0.7894, 0.2539], ["O", 0.0971, 0.4979, 0.8956], ["Ga", 0.9836, 0.1934, 0.8102], ["Y", 0.5542, 0.5263, 0.5855], ["O", 0.3435, 0.9114, 0.0905], ["N", 0.0876, 0.2396, 0.9317], ["Y", 0.8351, 0.0212, 0.6712], ["N", 0.1904, 0.1079, 0.5], ["Ga", 0.3578, 0.7464, 0.0882], ["O", 0.7196, 0.8071, 0.9343], ["Y", 0.2412, 0.257, 0.2558], ["Ga", 0.1852, 0.6434, 0.8852], ["Y", 0.7084, 0.3213, 0.106], ["Ga", 0.9883, 0.5335, 0.4291], ["N", 0.9005, 0.3366, 0.7913], ["O", 0.0203, 0.0909, 0.6864], ["O", 0.8913, 0.7643, 0.0897], ["O", 0.36, 0.5007, 0.5874], ["Ga", 0.5539, 0.1303, 0.592], ["Y", 0.3098, 0.5304, 0.395], ["O", 0.4938, 0.5219, 0.3901], ["Y", 0.568, 0.8194, 0.5495], ["Y", 0.9161, 0.126, 0.2594], ["O", 0.6802, 0.6591, 0.5219]]}, "run_times": ["r²SCAN and HSE06 on the channel's crystal in our DFT code (8 atoms): 8 s on 16 vCPUs (Intel Xeon).", "melt, quench and vibrations of the glass with PET-MAD, 6 runs (106 atoms): 894 to 1,851 s each on 4 vCPUs (AMD EPYC, Intel Xeon).", "r²SCAN relaxation of the glass in our DFT code, 6 runs (106 atoms): 203 to 1,067 s each on 16 vCPUs (Intel Xeon).", "levels of the glass in our DFT code, once with HSE06 and twice with dielectric-dependent PBE0, 6 runs (106 atoms): 398 to 721 s each on 16 vCPUs (Intel Xeon).", "melt and quench of the insulator on the channel with PET-MAD, 10 runs (280 atoms): 864 to 1,593 s each on 16 vCPUs (AMD EPYC, Intel Xeon).", "r²SCAN relaxation of the stack in our DFT code, 10 runs (376 atoms): 306 to 758 s each on 16 vCPUs (Intel Xeon)."]}